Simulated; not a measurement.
{"formula": "Cs3Cr2H9", "space_group": "P6_3/mmc", "property": "orbital make-up of the electronic states", "method": {"name": "r²SCAN, with Löwdin's projections of the states", "program": "our DFT code", "known_error": "In our tests on 61 crystals, our DFT code and VASP agreed within 0.05 eV on a centre and 1 point on a share nine times in ten, but another choice of orbitals often changes a share by 10 to 60% of itself, and typically moves a centre by 0.1 eV, or by 0.3 for an early metal's d and 0.7 for a metal's p."}, "notes": ["Our DFT code projects the states on free atoms' orbitals, made orthogonal by Löwdin's method, and our own script averages over energy, so counts and shares are approximate.", "A shell's centre is the mean energy of the middle 80% of its filled states, over all its element's atoms, and its marks are the means around their 10% and 90% points. Its count includes its share of the bonds, so a formally empty shell has one too.", "Energies are from the valence-band top, and states are counted down to −12 eV, or −17 for Cs 5p and Cr 3d. A shell may have gaps between its marks, so its centre is a mean and needn't be a level. Weight in a distant band can pull a mark far out, and the centre too.", "The shares of the highest filled and the lowest empty state are means over any states that are degenerate with them. Those within 0.3 eV can differ, since a flatter band nearby can outweigh that state.", "The rest of the states lies in shells that aren't named, such as most elements' outer s, or in no orbital, as between the atoms. Most metals' empty p shells aren't projected on, so their neighbours' counts and shares take in part of that weight.", "The empty d shell of Cs isn't projected on, so the other atoms' shares take in part of that weight.", "These states are calculated without spin–orbit coupling, which would split Cs 5p.", "The remaining notes are on the crystal's structure and ground state.", "r²SCAN can choose the wrong magnetic order, or give one to a crystal that really has none."], "caution": "The crystal's structure or ground state is in some doubt; see the notes after the results.", "values": {"filled_shells": {"Cs 5p": {"electrons_per_atom": 6.0, "centre_eV": -7.36, "lower_mark_eV": -7.7, "upper_mark_eV": -7.0}, "Cr 3d": {"electrons_per_atom": 4.8, "centre_eV": -0.7, "lower_mark_eV": -2.5, "upper_mark_eV": 0.0}, "H 1s": {"electrons_per_atom": 1.4, "centre_eV": -1.54, "lower_mark_eV": -3.7, "upper_mark_eV": -0.7}}, "shares_within_0.3_eV_of_the_valence_band_top_percent": {"Cr 3d": 90, "H 1s": 8, "the rest": 2}, "shares_within_0.3_eV_of_the_conduction_band_bottom_percent": {"Cr 3d": 58, "H 1s": 20, "the rest": 22}, "shares_of_the_highest_filled_state_percent": {"Cr 3d": 94, "H 1s": 4, "the rest": 2}, "shares_of_the_lowest_empty_state_percent": {"Cr 3d": 57, "H 1s": 17, "the rest": 25}}, "structure": {"cell": {"a": 6.375, "c": 15.2}, "sites": [["Cs", "2b", 0, 0, 0.25], ["Cs", "4f", "1/3", "2/3", 0.0795], ["Cr", "4f", "1/3", "2/3", 0.669], ["H", "6h", 0.5457, 0.0914, 0.25], ["H", "12k", 0.207, 0.414, 0.6062]], "relaxed_in": "r²SCAN", "starting_structure": "a calculated one from the Alexandria database"}, "ground_state": {"method": "r²SCAN", "program": "our DFT code", "energy_above_hull_meV_per_atom": 0, "magnetic_order": "antiferromagnetic"}, "notes_on_the_results": {"notes": ["The highest energy at which Cs 5p holds most of the states is −7.07 eV, and the next band begins 2.20 eV above that.", "The remaining notes are on the crystal's structure and ground state.", "Without a U, the gap in r²SCAN of a compound with moments on an open d shell can be several times too narrow."]}, "run_times": {"this_property": ["Our DFT code, r²SCAN single point with density of states (28 atoms, 75 k-points, 400-point k-mesh for the density of states, spin-polarised): 2.1 min on 16 vCPUs (Intel Xeon)."]}}